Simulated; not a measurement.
{"formula": "CoPSe", "space_group": "Pbca", "property": "point defect", "of": {"defect": "P vacancy"}, "method": {"name": "r²SCAN supercell at one k-point, searched from several starting structures in PBEsol, corrected for its size, and set against HSE06's band edges", "program": "VASP 6.6.1, with our DFT code for the band edges and the permittivity, and pydefect 0.10.1 for the correction"}, "notes": ["Charges from +3 to −3 were calculated, in a supercell of 96 atoms whose images lie 11.3 Å apart. There, at one mean-value k-point, away from Γ, VASP relaxed 21 defect structures with PBEsol, and then, with r²SCAN, the best at each charge that the defect held. A relaxation stops, often at its first step in the second functional, once it is predicted to gain under 4 meV more in the first or 8 meV in the second, and that gain is counted. One that runs out of steps may have up to 50 meV left. The size correction (after Kumagai and Oba) uses a static permittivity of 22 to 23 by axis."], "caution": "Some of these results are doubtful; see the notes after them.", "values": {"host_band_gap_eV": 1.47, "stable_charges": null, "transition_levels": [{"charges": "+1/0", "above_valence_band_eV": null, "below_conduction_band_eV": null}, {"charges": "0/-1", "above_valence_band_eV": null, "below_conduction_band_eV": null}, {"charges": "-1/-2", "above_valence_band_eV": 0.81, "below_conduction_band_eV": 0.65}], "formation_energy_with_fermi_level_at_valence_band_top_eV": {"+1": null, "0": null, "-1": 2.87, "-2": 3.68}, "formation_energy_with_fermi_level_in_mid_gap_eV": 2.13, "growth_for_these_energies": {"favours_the_defect": "most", "chemical_potentials_from_elements_at_0_K_eV": {"P": -0.76}, "in_equilibrium_with": ["solid Co₂P (structure by analogy)", "solid Co₃Se₄ from the Materials Project"]}, "opposite_growth": {"chemical_potentials_from_elements_at_0_K_eV": {"P": -0.31}, "in_equilibrium_with": ["elemental Se", "solid CoP₃ from the Materials Project"], "adds_to_formation_energy_eV": 0.46}, "unpaired_electrons": {"+1": 0, "0": 1, "-1": 2, "-2": null}}, "structure": {"cell": {"a": 5.577, "b": 5.659, "c": 11.191}, "sites": [["Co", "8c", 0.0135, 0.1787, 0.1198], ["P", "8c", 0.1264, 0.6807, 0.5648], ["Se", "8c", 0.1184, 0.0703, 0.3237]], "relaxed_in": "r²SCAN", "starting_structure": "a calculated one from the Materials Project"}, "ground_state": {"method": "r²SCAN", "program": "our DFT code", "energy_above_hull_meV_per_atom": 0, "magnetic_order": "none"}, "notes_on_the_results": {"notes": ["Aligned by the mean electrostatic potential, HSE06's valence-band top lies 0.32 eV below r²SCAN's, and its conduction-band bottom 0.32 eV above r²SCAN's, whose gap is 0.83 eV with the supercell's settings. Unless it is said below, a deep level stays put while those edges move, so its depth changes by that edge's shift.", "At a charge of +1, its 3 nearest Co (at first 2.21 to 2.25 Å away) move about 0.05 Å outwards, and its nearest Se (at first 2.33 Å away) moves about 0.35 Å inwards. At a charge of 0, with one unpaired electron and 74% of the atoms' spin on two Co, its 3 nearest Co (at first 2.21 to 2.25 Å away) move about 0.05 Å outwards, and its nearest Se (at first 2.33 Å away) moves about 0.3 Å inwards. At a charge of −1, with two unpaired electrons and 79% of the atoms' spin on three Co, its 3 nearest Co (at first 2.21 to 2.25 Å away) move about 0.05 Å outwards, and its nearest Se (at first 2.33 Å away) moves about 0.25 Å inwards. At a charge of −2, with one unpaired electron and 82% of the atoms' spin on three Co, its 3 nearest Co (at first 2.21 to 2.25 Å away) move about 0.1 Å outwards, and its nearest Se (at first 2.33 Å away) moves about 0.2 Å inwards.", "At a charge of 0 the defect can capture an electron from the conduction-band bottom, which frees 0.80 eV. Its luminescence isn't settled, since its level (0/−1) turns on whether one of its orbitals moves with a band edge, which is in doubt, so these numbers are only for information. The atoms then move, by 0.9 amu^½ Å in mass-weighted distance, and give 0.08 eV to phonons, so the emission peaks at 0.73 eV. They relax too little within the cell for the phonons' energy to be told from noise, but by a classical estimate the band is 0.15 eV wide at half its height at 300 K. As it came, that energy is 24 meV, for a Huang–Rhys factor of 3.3, which is only for information. The two states' parabolas cross 1.7 eV up, which is the classical barrier to capture without light. Any error in HSE06's gap passes into these energies.", "The spin isn't settled, since with three unpaired electrons the charge of −2 lies only about 0.01 eV higher than with one. This method has missed carriers that trap themselves on low-spin Co in its oxides, so it may miss one on Co here, and a level near a band edge may in truth be deeper.", "This method gives each carrier all of its band edge's move from r²SCAN to HSE06, or none of it, though a carrier may really take a part. Carriers that several atoms near the defect share are given none, which may leave the calculated state too low at a charge of +1 and 0. So the energy at a charge of +1 turns on that, and isn't settled. That leaves the list of stable charges and the level (+1/0) unsettled.", "These numbers aren't settled, and are only for information. The charges that came out stable are +1, 0, −1 and −2. With the Fermi level at the valence-band top, the formation energy came out at 1.92 eV at a charge of +1 and 2.20 eV at 0. Counted from the valence-band top, the runs put the level (+1/0) at 0.29 eV and the level (0/−1) at 0.66 eV.", "The energy at a charge of 0 and the levels beside it aren't settled, since they turn on whether one of its orbitals shifts with a band edge from r²SCAN to HSE06. Each charge's spin was chosen at a k-point that splits degenerate levels, and in PBEsol unless another came close there, so a higher one may be the true one. HSE06 may make the gap of a non-magnetic compound of Co far too wide, as it does pyrite's by over 1 eV, so levels may lie nearer one edge or both than is given. The edges' error also passes into the formation energies of charged states, and of those with a shallow or localised carrier.", "The remaining notes are on the crystal's structure and ground state.", "At its size, the gap in r²SCAN is typically 20 to 40% too narrow, by our tests, and can be under half the real one."], "on_the_method": {"known_error": "This sort of defect wasn't checked systematically, but donors' levels deeper than 0.1 eV were 0.4 eV from measured ones on average, and anion vacancies' 0.6 eV; formation energies were 0.5 eV off for Schottky and Frenkel pairs, nearly all in halides, and a like calculation of neutral oxygen vacancies was 0.8 eV off."}}, "run_times": {"this_property": ["Our DFT code, r²SCAN single point (24 atoms, 24 k-points): 16 s on 4 vCPUs (Intel Xeon).", "Our DFT code, HSE06 single point with band energies (24 atoms, 75 k-points, bands at 6 k-points): 9.3 min on 32 vCPUs (Intel Xeon).", "Our DFT code, r²SCAN single point with band energies (24 atoms, 64 k-points, bands at 4 k-points): 47 s on 4 vCPUs (Intel Xeon).", "Our DFT code, r²SCAN DFPT Γ-point phonons, permittivity and Born charges with their ground state (24 atoms, 64 k-points, further k-points of its own for the field's response): 4.0 min on 16 vCPUs (Intel Xeon).", "pydefect, finite-size charge corrections, 27 runs: 1 to 3 s each on 4 vCPUs, summing to 60 s.", "Its runs, timed or not, include those on the perfect crystal, and any on an element, but not those behind its hull of competing phases."]}}